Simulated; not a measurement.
{"formula": "Tl2PbFeBr6", "space_group": "P-1", "property": "band gap", "method": {"name": "HSE06, without phonons or spin–orbit coupling, but for the values that name the coupling", "program": "dft", "known_error": "In our tests on 44 magnetic insulators of 3d metals, HSE06 missed the measured gap, mostly an edge of absorption, by 0.7 eV on average, and was usually too wide."}, "notes": ["Whether the gap is direct is judged in the zone of the magnetic cell, which is twice as large as the crystal's primitive cell and folds its bands.", "Excitations within a partly filled d shell can absorb light far below this gap.", "That is with the moments along c, and is only an estimate, since a magnet's band edges may be other states in the two methods.", "The remaining notes are on the crystal's structure and ground state.", "r²SCAN+U+rVV10 can choose the wrong magnetic order, or give one to a crystal that really has none.", "With a U, an order of the d orbitals can distort a crystal far more than it really does."], "caution": "The crystal's structure or ground state is in some doubt; see the notes after the results.", "values": {"band_gap_eV": 3.44, "gap_type": "indirect", "least_direct_gap_eV": 3.5, "band_gap_with_spin_orbit_eV": 3.22, "sizes_of_the_largest_moments_within_atomic_spheres_μB": {"Fe": 3.61}}, "structure": {"cell": {"a": 7.527, "b": 7.539, "c": 7.671, "alpha": 119.07, "beta": 91.36, "gamma": 117.1}, "sites": [["Tl", "2i", 0.2749, 0.506, 0.736], ["Pb", "1a", 0, 0, 0], ["Fe", "1f", 0.5, 0, 0.5], ["Br", "2i", 0.1726, 0.9436, 0.3109], ["Br", "2i", 0.299, 0.5255, 0.314], ["Br", "2i", 0.3455, 0.0261, 0.8126]], "relaxed_in": "r²SCAN+U+rVV10 (U = 2.5 eV on Fe)", "starting_structure": "a calculated one from the Alexandria database"}, "ground_state": {"method": "r²SCAN+U+rVV10", "program": "dft", "energy_above_hull_meV_per_atom": 58, "band_gap_eV": 2.8, "band_gap_with_spin_orbit_eV": 2.58, "magnetic_order": "antiferromagnetic"}, "notes_on_the_results": {"notes": ["The gap with spin–orbit coupling is HSE06's, less the 0.22 eV that the coupling takes from the gap in r²SCAN+U+rVV10 on this structure.", "The remaining notes are on the crystal's structure and ground state.", "The crystal's relaxation began in space group R3 with 10 atoms in the primitive cell, and didn't keep that symmetry."]}, "run_times": {"this_property": ["HSE06 single point with band energies (20 atoms, 12 k-points, bands at 10 k-points, spin-polarised): 3.7 min on 32 vCPUs (Intel Xeon)."]}}